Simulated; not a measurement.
{"formula": "Tl4GeSiS6", "space_group": "P1", "property": "refractive index and optical absorption", "method": {"name": "r²SCAN+rVV10 by independent particles, moved to HSE06's gap, without excitons, local fields, phonons or spin–orbit coupling", "program": "dft", "known_error": "In our tests on 54 crystals with direct gaps over 1.2 eV, it missed the refractive index measured below the gap by 3% on average, while Abbe numbers were about a quarter too high, and absorption near the edge was often only half the measured."}, "notes": ["If p, d or f levels of Tl form a band edge, spin–orbit coupling mixes them, which can brighten a weak or forbidden transition, though not one that parity forbids, and can shrink the spread between polarisations.", "The onsets share the error of HSE06's gap. In our tests on 150 semiconductors to which it gave 1 to 4 eV, HSE06 missed the measured gap by 0.3 eV on average, and was up to about 1 eV too narrow in ionic ones.", "Coordinates of k are in the reciprocal axes of the conventional cell.", "The remaining notes are on the crystal's structure and ground state.", "The gap in r²SCAN+rVV10 is typically 20 to 30% too narrow, by our tests."], "caution": "Some of these results are doubtful; see the notes after them.", "structure": {"cell": {"a": 6.689, "b": 6.597, "c": 8.36, "alpha": 90.88, "beta": 68.49, "gamma": 68.04}, "sites": [["Tl", "1a", 0, 0, 0], ["Tl", "1a", 0.1413, 0.2563, 0.4384], ["Tl", "1a", 0.3661, 0.3743, 0.7804], ["Tl", "1a", 0.5122, 0.6236, 0.2226], ["Ge", "1a", 0.6856, 0.7692, 0.7929], ["Si", "1a", 0.8235, 0.8628, 0.4272], ["S", "1a", 0.0008, 0.6156, 0.2054], ["S", "1a", 0.0136, 0.7948, 0.5977], ["S", "1a", 0.4978, 0.0274, 0.0225], ["S", "1a", 0.5009, 0.8434, 0.606], ["S", "1a", 0.7493, 0.1873, 0.3782], ["S", "1a", 0.7667, 0.4302, 0.8387]], "relaxed_in": "r²SCAN+rVV10", "starting_structure": "a calculated one from the Open Quantum Materials Database"}, "values": {"refractive_index_at_long_wavelengths": 2.59, "electronic_permittivity": 6.7, "refractive_index_at_589_nm": 2.82, "refractive_index_at_589_nm_by_polarisation": {"at 32° from b": 2.72, "at 49° from a": 2.77, "at 26° from c": 2.96}, "birefringence_at_long_wavelengths": 0.178, "birefringence_at_589_nm": 0.244, "abbe_number": null, "onset_of_direct_absorption_at_1_per_μm_eV": 2.71, "onset_above_band_gap_eV": 0.33, "onset_of_direct_absorption_at_10_per_μm_eV": 3.04, "direct_absorption_at_589_nm_per_μm": 0, "efficiency_of_an_ideal_solar_cell_0.5_μm_thick_by_direct_absorption_percent": 7.9}, "ground_state": {"method": "r²SCAN+rVV10", "program": "dft", "energy_above_hull_meV_per_atom": 1, "magnetic_order": "none"}, "notes_on_the_results": {"notes": ["Every transition is moved up by 0.45 eV, which makes the least direct gap 2.59 eV, as in HSE06. The band gap in HSE06 is 2.38 eV, and without phonons nothing is absorbed between the two.", "The transition across r²SCAN+rVV10's least direct gap, at the zone-boundary point k = (0.5, 0.5, 0), is weak: its Kane energy 2|p|²/m is 0.09 eV, as a mean over polarisations. The first transition at that point whose mean Kane energy is 1 eV or more lies 1.07 eV higher.", "Some polarisation reaches 1 per μm at 2.65 eV, and at 2.84 eV all of them do, a spread of 0.19 eV. The first polarisation lies at 22° from a and the last at 24° from b, 78° apart.", "Up to 10 eV, the mean ε₂, smoothed by 0.1 eV, has a peak of 9.3 at 5.0 eV.", "The mean index rises by 0.2450 from 656 to 486 nm, for an Abbe number of 7.4, which doesn't count, since the crystal absorbs at or near those wavelengths.", "Sunlight (AM1.5G) offers 7.8 mA/cm² above the band gap of 2.38 eV, of which a film 500 nm thick on a mirror, with no reflection at its front, absorbs 4.2 by direct transitions. With only the radiative loss of a perfect absorber with that gap, a film's efficiency would be 7.9%.", "Spin–orbit coupling, which is left out, narrows the least direct gap by 0.17 eV, and may move the onsets by as much."]}, "run_times": {"this_property": ["HSE06 single point with band energies (12 atoms, 36 k-points, bands at 8 k-points): 57 s on 16 vCPUs (Intel Xeon).", "r²SCAN+rVV10 single point with independent-particle optics (12 atoms, 60 k-points, 110 bands, k·p interpolation between the k-points): 51 s on 16 vCPUs (Intel Xeon).", "r²SCAN+rVV10 single point with independent-particle optics (12 atoms, 60 k-points, 1 k-point for the optics, 22 empty bands): 19 s on 16 vCPUs (AMD EPYC).", "Together these used 34 vCPU-minutes."]}}